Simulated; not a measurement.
{"formula": "BaNbVO6", "space_group": "P3", "property": "Raman spectrum", "method": {"name": "harmonic modes at Γ, from force constants, Born charges and Raman tensors by perturbation theory in r²SCAN, with Placzek's formula for a powder's areas at 532 nm and 300 K, off resonance", "program": "The DFT code, with our own scripts for the modes, their symmetries and their areas", "known_error": "In our tests on 40 insulators, half of 110 measured Raman lines were met within 1.4%, and nine in ten within 7%; the line of largest area was the one that is measured strongest in 8 of 10 crystals (whose spectra we took from memory), and no efficiency was set against a measured one."}, "notes": ["Strongest means of largest area. Widths aren't calculated, and a narrow line may stand taller.", "Only a few kinds of bond are examined in naming a mode's motion, so it may also stretch others.", "Stability away from Γ wasn't calculated.", "The remaining notes are on the crystal's structure and ground state.", "In our tests on thirteen oxides of pentavalent V, the gap in r²SCAN was from 13% narrower than the measured one to 30% wider, and more often wider."], "values": {"lines_allowed_by_symmetry": 16, "strongest_line_cm-1": 752, "strongest_line_percent_of_area": 35, "strongest_line_efficiency_1e-9_per_cm_per_sr": 850, "total_efficiency_1e-9_per_cm_per_sr": 2400, "lines": [{"frequency_cm-1": 87, "symmetry": "E", "area_percent_of_strongest": 4, "kinetic_energy_and_motion": "Ba 61%, O 19%"}, {"frequency_cm-1": 108, "symmetry": "A", "area_percent_of_strongest": 2, "kinetic_energy_and_motion": "Ba 52%, O 37%"}, {"frequency_cm-1": 182, "symmetry": "E", "area_percent_of_strongest": 32, "kinetic_energy_and_motion": "O 79%"}, {"frequency_cm-1": 192, "symmetry": "A", "area_percent_of_strongest": 37, "kinetic_energy_and_motion": "Nb 52%, V 24%, O 19%"}, {"frequency_cm-1": 216, "symmetry": "A", "area_percent_of_strongest": 1, "kinetic_energy_and_motion": "O 93%"}, {"frequency_cm-1": 233, "symmetry": "E", "area_percent_of_strongest": 9, "kinetic_energy_and_motion": "O 75%, Nb 16%"}, {"frequency_cm-1": 254, "symmetry": "A", "area_percent_of_strongest": 6, "kinetic_energy_and_motion": "O 71%, V 22%"}, {"frequency_cm-1": 297, "symmetry": "E", "area_percent_of_strongest": 12, "kinetic_energy_and_motion": "O 58%, Nb 24%, V 18%"}, {"frequency_cm-1": 375, "symmetry": "E", "area_percent_of_strongest": 3, "kinetic_energy_and_motion": "O 89%"}, {"frequency_cm-1": 472, "symmetry": "A", "area_percent_of_strongest": 18, "kinetic_energy_and_motion": "O 92%; stretches V–O"}, {"frequency_cm-1": 516, "symmetry": "E", "area_percent_of_strongest": 35, "kinetic_energy_and_motion": "O 92%"}, {"frequency_cm-1": 555, "symmetry": "A", "area_percent_of_strongest": 8, "kinetic_energy_and_motion": "O 72%, V 17%"}, {"frequency_cm-1": 601, "symmetry": "E", "area_percent_of_strongest": 3, "kinetic_energy_and_motion": "O 83%"}, {"frequency_cm-1": 700, "symmetry": "E", "area_percent_of_strongest": 15, "kinetic_energy_and_motion": "O 78%; stretches V–O"}, {"frequency_cm-1": 752, "symmetry": "A", "area_percent_of_strongest": 100, "kinetic_energy_and_motion": "O 97%"}, {"frequency_cm-1": 814, "symmetry": "A", "area_percent_of_strongest": "<1", "kinetic_energy_and_motion": "O 94%"}], "optical_modes_by_where_symmetry_allows_them": {"Raman and infrared": "8A + 8E"}, "mean_electronic_permittivity": 4.26}, "structure": {"cell": {"a": 5.203, "c": 5.691}, "sites": [["Ba", "1a", 0, 0, 0], ["Nb", "1b", "1/3", "2/3", 0.4543], ["V", "1c", "2/3", "1/3", 0.5493], ["O", "3d", 0.3961, 0.0156, 0.3083], ["O", "3d", 0.4084, 0.397, 0.6957]], "relaxed_in": "r²SCAN", "starting_structure": "a calculated one from the Alexandria database"}, "ground_state": {"method": "r²SCAN", "program": "dft", "energy_above_hull_meV_per_atom": 58, "magnetic_order": "none"}, "notes_on_the_results": {"notes": ["In the vibration at 752 cm⁻¹, with the largest move of an atom taken as 0.1 Å, the first-order changes of length include 0.00 to +0.10 Å for V–O (1.75 to 2.07 Å long, and changing most at 1.75), +0.01 to +0.08 Å for Nb–O (1.87 to 2.13 Å long, and changing most at 1.87) and −0.08 to −0.07 Å for Ba–O (2.68 to 2.72 Å long, and changing most at 2.72).", "For the three strongest lines, the sites with at least 15% of the kinetic energy are: O2 (56%) and O1 (41%) in the A line at 752 cm⁻¹; Nb (52%) and V (24%) in the A line at 192 cm⁻¹; O2 (66%) and O1 (26%) in the E line at 516 cm⁻¹. An element's sites are numbered in the structure's order.", "Polar modes are given at their transverse frequencies, with only the Raman area that is scattered within about 15 cm⁻¹ of those. Their longitudinal and oblique waves scatter at other frequencies, up to 836 cm⁻¹, and are left out of the lines, the total and the shares."]}, "run_times": {"this_property": ["r²SCAN DFPT Γ-point phonons, permittivity and Born charges with their ground state (9 atoms, 81 k-points, further k-points of its own for the field's response): 29 s on 16 vCPUs (Intel Xeon).", "r²SCAN DFPT Raman tensors and χ⁽²⁾ with their ground state (9 atoms, 3×3×3 k-mesh, 4×4×4 k-mesh for the density and further k-points of its own for the field's response): 25 s on 16 vCPUs (AMD EPYC).", "Together these used 14 vCPU-minutes."]}}